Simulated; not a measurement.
{"formula": "Cr2(PO4)3", "space_group": "R-3c", "property": "orbital make-up of the electronic states", "method": {"name": "r²SCAN+U (U = 1 eV on Cr), with Löwdin's projections of the states", "program": "our DFT code", "known_error": "In our tests on eleven compounds of Cr to Ni, VASP's U, which acts on other orbitals than our DFT code's, gave the d states 1 to 9 points more of the valence edge, in one made the lowest empty state another band's, and moved the d states' centre up by up to 0.4 eV and the anion's p down by up to 0.6 in the five where those were compared, while another choice of orbitals often changes a share by 10 to 60% of itself."}, "notes": ["Our DFT code projects the states on free atoms' orbitals, made orthogonal by Löwdin's method, and our own script averages over energy, so counts and shares are approximate.", "A shell's centre is the mean energy of the middle 80% of its filled states, over all its element's atoms, and its marks are the means around their 10% and 90% points. Its count includes its share of the bonds, so a formally empty shell has one too.", "What a shell has below the lowest energy that is counted, as in the 2s bands of N, O and F, is left out, so its count can be short.", "Energies are from the Fermi level, and states are counted down to −12 eV. A shell may have gaps between its marks, so its centre is a mean and needn't be a level. Weight in a distant band can pull a mark far out, and the centre too.", "The U lowers the filled states of the shell that it acts on and raises the empty ones, so these figures depend on its size.", "Densities of states are of both spins, and are converged to about 5%, except beside narrow peaks and in dips. Those at the Fermi level are averaged over about 0.1 eV, so beside a steep edge they take in its tail.", "The rest of the states lies in shells that aren't named, such as most elements' outer s, or in no orbital, as between the atoms. Most metals' empty p shells aren't projected on, so their neighbours' counts and shares take in part of that weight.", "The remaining notes are on the crystal's structure and ground state.", "r²SCAN+U can choose the wrong magnetic order, or give one to a crystal that really has none."], "caution": "The crystal's structure or ground state is in some doubt; see the notes after the results.", "structure": {"cell": {"a": 8.418, "c": 20.819}, "sites": [["Cr", "12c", 0, 0, 0.1386], ["P", "18e", 0.2846, 0, 0.25], ["O", "36f", 0.0173, 0.1932, 0.1895], ["O", "36f", 0.0251, 0.1898, 0.9145]], "relaxed_in": "r²SCAN+U (U = 1 eV on Cr)", "starting_structure": "a calculated one from the Alexandria database"}, "values": {"filled_shells": {"Cr 3d": {"electrons_per_atom": 3.9, "centre_eV": -3.6, "lower_mark_eV": -7.1, "upper_mark_eV": -0.4}, "P 3p": {"electrons_per_atom": 1.0, "centre_eV": -5.54, "lower_mark_eV": -7.0, "upper_mark_eV": -2.3}, "O 2p": {"electrons_per_atom": 4.9, "centre_eV": -3.41, "lower_mark_eV": -7.2, "upper_mark_eV": -0.8}}, "states_at_the_fermi_level_per_eV_per_atom": 0.34, "mean_states_per_eV_per_atom_in_ranges_from_the_fermi_level": {"−1.5 to 0 eV": 0.58, "−0.3 to 0 eV": 0.4, "0 to 0.3 eV": 0.25, "0 to 1.5 eV": 0.12}, "shares_at_the_fermi_level_percent": {"O 2p": 64, "Cr 3d": 32, "P 3p": 1, "the rest": 3}, "states_at_the_fermi_level_per_eV_per_atom_of_its_element": {"Cr 3d": 0.94, "P 3p": 0.015, "O 2p": 0.31}}, "ground_state": {"method": "r²SCAN+U", "program": "our DFT code", "energy_above_hull_meV_per_atom": 81, "magnetic_order": "ferromagnetic"}, "notes_on_the_results": {"notes": ["Within 1.5 eV of the Fermi level the density of states, per eV and atom and averaged over about 0.1 eV, is highest (0.79) at −0.85 eV. Within 1.5 eV of the Fermi level it is lowest (0.000) at the upper end of that range.", "The remaining notes are on the crystal's structure and ground state.", "A distortion to a lower symmetry shifts atoms by up to 0.01 Å, which is averaged out in the structure that is given.", "The electrons with a U may settle in several states, and this is the lowest that a search found in this cell.", "The crystal comes out as a metal with its U, which suits insulators: a U favours moments, and an order of charges or orbitals that would open a gap can be missed."]}, "run_times": {"this_property": ["Our DFT code, r²SCAN+U single point with density of states (34 atoms, 6×6×6 k-mesh, 11×11×11 k-mesh for the density of states, spin-polarised): 8.2 min on 16 vCPUs (AMD EPYC)."]}}